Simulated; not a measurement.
{"formula": "Tl2SrCaBr6", "space_group": "R3", "property": "electric field gradients and quadrupole couplings", "method": {"name": "r²SCAN+rVV10", "program": "dft", "known_error": "In our tests on 74 crystals, 83 quadrupole couplings of various elements lay typically 10% from the measured ones, and within 25% four times in five, though small ones can be far off."}, "notes": ["The gradients are for atoms at rest. Vzz is the tensor's principal value of largest size. A coupling is the size of eQVzz/h, for the isotope's tabulated quadrupole moment Q (Stone, IAEA, INDC(NDS)-0833, 2021). A site's number counts its element's sites in the structure's order.", "Spin–orbit coupling is left out, which can move the gradients at and beside Tl. In our tests it moved some heavy elements' by next to nothing, and Bi's in Bi₂Se₃ by over half.", "We haven't compared a gradient at Tl1 and Tl2 with measurement, so the known error doesn't cover it.", "The remaining notes are on the crystal's structure and ground state.", "Without spin–orbit coupling, the gap in r²SCAN+rVV10 of a halide of Tl or Pb is typically about 10% too narrow.", "With spin–orbit coupling a gap in r²SCAN+rVV10 is usually too narrow, so it needn't be nearer the real one than the gap without."], "caution": "Some of these results are doubtful; see the notes after them.", "structure": {"cell": {"a": 7.999, "c": 19.481}, "sites": [["Tl", "3a", 0, 0, 0], ["Tl", "3a", 0, 0, 0.4986], ["Sr", "3a", 0, 0, 0.2198], ["Ca", "3a", 0, 0, 0.7184], ["Br", "9b", 0.0719, 0.339, 0.7918], ["Br", "9b", 0.0789, 0.7193, 0.2939]], "relaxed_in": "r²SCAN+rVV10", "starting_structure": "a calculated one from the Alexandria database"}, "values": {"sites": {"Tl1": {"Vzz_1e21_V_per_m2": 5.12, "asymmetry": 0.0}, "Tl2": {"Vzz_1e21_V_per_m2": 3.57, "asymmetry": 0.0}, "Sr": {"Vzz_1e21_V_per_m2": 1.53, "asymmetry": 0.0, "isotope": "87Sr", "quadrupole_coupling_size_MHz": 11.3, "highest_NQR_line_MHz": 1.88}, "Ca": {"Vzz_1e21_V_per_m2": 0.43, "asymmetry": 0.0, "isotope": "43Ca", "quadrupole_coupling_size_MHz": 0.426, "highest_NQR_line_MHz": 0.091}, "Br1": {"Vzz_1e21_V_per_m2": 5.22, "asymmetry": 0.78, "Vzz_axis": "at 14° to its shortest bond (to Ca)", "isotope": "79Br", "quadrupole_coupling_size_MHz": 38.9, "highest_NQR_line_MHz": 21.3}, "Br2": {"Vzz_1e21_V_per_m2": 4.42, "asymmetry": 0.9, "Vzz_axis": "at 17° to its shortest bond (to Ca)", "isotope": "79Br", "quadrupole_coupling_size_MHz": 33.0, "highest_NQR_line_MHz": 18.6}}}, "ground_state": {"method": "r²SCAN+rVV10", "program": "dft", "energy_above_hull_meV_per_atom": 52, "magnetic_order": "none"}, "notes_on_the_results": {"notes": ["By Löwdin's projections, Br1's p orbital along the axis of Vzz holds 1.80 electrons, and the two across it 1.83 each on average; Br2's p orbital along the axis of Vzz holds 1.80 electrons, and the two across it 1.82 each on average. These counts move charge from anions to cations, so they compare only between sites with like neighbours, and to about 0.03 electron. In our tests an imbalance of under 0.2 electron followed the gradient poorly.", "Where the asymmetry is near 1, Vzz's sign and axis say little."]}, "run_times": {"this_property": ["r²SCAN+rVV10 single point with electric field gradients (10 atoms, 5×5×5 k-mesh): 35 s on 4 vCPUs (Intel Xeon).", "r²SCAN+rVV10 single point (10 atoms, 5×5×5 k-mesh): 33 s on 4 vCPUs (Intel Xeon).", "Together these used 4.5 vCPU-minutes."]}}